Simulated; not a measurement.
{"formula": "EuHI", "space_group": "P4/nmm", "property": "electric field gradients and quadrupole couplings", "method": {"name": "r²SCAN+rVV10", "program": "dft", "known_error": "In our tests on 74 crystals, none a known magnet or with a U, 83 quadrupole couplings lay typically 10% from the measured ones, but small ones can be far off, and in four salts with nearly degenerate d orbitals Fe's Mössbauer splittings were mostly 1.6 to 3 times too large."}, "notes": ["The gradients are for atoms at rest. Vzz is the tensor's principal value of largest size. A coupling is the size of eQVzz/h, for the isotope's tabulated quadrupole moment Q (Stone, IAEA, INDC(NDS)-0833, 2021).", "Spin–orbit coupling is left out, which can move the gradients at and beside Eu and I. In our tests it moved some heavy elements' by next to nothing, and Bi's in Bi₂Se₃ by over half.", "We haven't compared a gradient at Eu with measurement, so the known error doesn't cover it.", "The gradients are those of the magnetic state, whose order, uneven filling of the orbitals or slight distortion can give a site a gradient or an asymmetry that the structure's symmetry forbids. Where it makes a site's atoms differ, the largest is given. An NQR line leaves out the hyperfine field of that order, which would split it.", "Our tests had no ²H.", "The remaining notes are on the crystal's structure and ground state.", "r²SCAN can make the volume of a compound of divalent Eu 5% too small.", "r²SCAN puts europium's filled 4f states too high, so the real gap may be much wider than r²SCAN's.", "With spin–orbit coupling a gap in r²SCAN+rVV10 is usually too narrow, so it needn't be nearer the real one than the gap without.", "r²SCAN+rVV10 can choose the wrong magnetic order, or give one to a crystal that really has none."], "values": {"sites": {"Eu": {"Vzz_1e21_V_per_m2": 7.88, "asymmetry": 0.0, "isotope": "151Eu", "quadrupole_coupling_size_MHz": 172, "highest_NQR_line_MHz": 51.6}, "H": {"Vzz_1e21_V_per_m2": -0.059, "asymmetry": 0.0, "isotope": "2H", "quadrupole_coupling_size_MHz": 0.0041, "highest_NQR_line_MHz": 0.003}, "I": {"Vzz_1e21_V_per_m2": -1.1, "asymmetry": 0.0, "Vzz_axis": "along c", "isotope": "127I", "quadrupole_coupling_size_MHz": 18.3, "highest_NQR_line_MHz": 5.48}}}, "structure": {"origin_choice": 2, "cell": {"a": 4.207, "c": 8.334}, "sites": [["Eu", "2c", 0.25, 0.25, 0.1499], ["H", "2a", 0.75, 0.25, 0], ["I", "2c", 0.25, 0.25, 0.6718]], "relaxed_in": "r²SCAN+rVV10", "starting_structure": "a calculated one, made by putting other elements into a structure from the Materials Project or the Crystallography Open Database and relaxing it with the learned potential PET-OMat"}, "ground_state": {"method": "r²SCAN+rVV10", "program": "dft", "energy_above_hull_meV_per_atom": 0, "magnetic_order": "ferromagnetic"}, "notes_on_the_results": {"notes": ["By Löwdin's projections, I's p orbital along the axis of Vzz holds 1.76 electrons, and the two across it 1.74 each on average. These counts move charge from anions to cations, so they compare only between sites with like neighbours, and to about 0.03 electron. In our tests an imbalance of under 0.2 electron followed the gradient poorly."]}, "run_times": {"this_property": ["r²SCAN+rVV10 single point with electric field gradients (6 atoms, 392 k-points, spin-polarised): 68 s on 4 vCPUs (Intel Xeon).", "r²SCAN+rVV10 single point (6 atoms, 392 k-points, spin-polarised): 74 s on 4 vCPUs (Intel Xeon).", "Together these used 9.5 vCPU-minutes."]}}